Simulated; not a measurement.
{"formula": "K2InAlSe4", "space_group": "I-4", "property": "relaxed structure and formation energy", "method": {"name": "r²SCAN+rVV10", "program": "dft"}, "notes": ["A learned potential took the relaxation's first steps, and DFT finished it. No distortion of lower symmetry was looked for, except any that an order of spins or orbitals brings, so the crystal may be unstable against one.", "The hull is built from a list of measured and predicted phases of these elements, in the same method. Most of those were relaxed by a learned potential and then loosely by DFT, which in a few left the potential's cell as it was.", "A label such as K1 counts that element's sites, in the structure's order.", "The formation energy is relative to bcc K, fcc In, fcc Al and trigonal Se.", "Our list of phases has no other structure of this formula, so none was compared.", "The gap in r²SCAN+rVV10 is typically 20 to 30% too narrow, by our tests."], "values": {"formation_energy_eV_per_atom": -1.176, "energy_above_hull_meV_per_atom": 50, "cohesive_energy_eV_per_atom": 3.56, "band_gap_eV": 2.43, "gap_is_direct": true, "least_direct_gap_eV": 2.43, "density_g_per_cm3": 3.74, "volume_Å3_per_atom": 29.71, "magnetic_order": "none", "dimensions_of_bonding": 3, "is_polar": false, "nearest_neighbours_Å": {"Al–Se": 2.39, "In–Se": 2.59, "K–Se": 3.2}, "neighbours": {"K1": "8 Se (4 at 3.20 and 4 at 3.97 Å)", "K2": "8 Se (4 at 3.29 and 4 at 3.95 Å)", "In": "4 Se at 2.59 Å [InSe₄, with angles of 101 and 128°]", "Al": "4 Se at 2.39 Å [AlSe₄, with angles of 101 and 129°]", "Se": "1 Al at 2.39 Å, 1 In at 2.59 Å (Al–Se–In 119°) and 4 K (2 at 3.20 to 3.29 and 2 at 3.95 to 3.97 Å)"}, "lowest_mixture_of_other_formulas": [{"formula": "KAlSe2", "space_group": "C2/c", "share_of_atoms": 0.5, "formation_energy_eV_per_atom": -1.342, "structure_is_from": "the Materials Project"}, {"formula": "KInSe2", "space_group": "I4/mcm", "share_of_atoms": 0.5, "formation_energy_eV_per_atom": -1.109, "structure_is_by_analogy": true}], "energy_above_that_mixture_meV_per_atom": 50}, "structure": {"cell": {"a": 7.388, "c": 8.71}, "sites": [["K", "2a", 0, 0, 0], ["K", "2c", 0, 0.5, 0.25], ["In", "2b", 0, 0, 0.5], ["Al", "2d", 0, 0.5, 0.75], ["Se", "8g", 0.1707, 0.2639, 0.6309]], "relaxed_in": "r²SCAN+rVV10", "before_relaxation": {"source": "a calculated one from the Alexandria database", "space_group": "I-4", "cell": {"a": 7.426, "c": 9.227}, "sites": [["K", "2a", 0, 0, 0], ["K", "2c", 0, 0.5, 0.25], ["In", "2b", 0, 0, 0.5], ["Al", "2d", 0, 0.5, 0.75], ["Se", "8g", 0.1686, 0.264, 0.6319]]}}, "notes_on_the_results": {"notes": ["Through its 4 Se, In shares corners with 4 Al. Through its 4 Se, Al shares corners with 4 In. That count leaves out K.", "The KInSe₂ in the mixture lies 14 meV per atom below a measured form, which is in space group C2/c (COD 1526917).", "No moments survive from a start with parallel spins.", "The band gap is direct, at Γ."], "on_the_method": {"known_error": "On compounds with a large volume per atom in our tests, it missed measured formation enthalpies by 0.06 eV per atom and volumes by 1.7% on average. Its competing phases and elements may have used any of our builds. Put on one zero, their energies agreed within 0.13 meV per atom in nine of ten, but about one magnetic run in fifty ended in another state."}}, "run_times": {"relaxation_and_ground_state": ["The learned potential PET-MAD, first guess at the structure, which DFT may not use (8 atoms): 12 s on 4 vCPUs (Intel Xeon).", "r²SCAN+rVV10 single point, 2 runs (8 atoms): 18 s (45 k-points, spin-polarised) and 19 s (192 k-points) on 4 vCPUs (Intel Xeon).", "r²SCAN+rVV10 relaxation (8 atoms, 45 k-points, 5 steps): 21 s on 4 vCPUs (Intel Xeon).", "r²SCAN+rVV10 single point with band energies, 2 runs (8 atoms, 45 k-points): 6 s (bands at 3 k-points) and 16 s (bands at 41 k-points) on 4 vCPUs (Intel Xeon).", "Together these used 6.1 vCPU-minutes."]}}